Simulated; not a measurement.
{"formula": "Ca3Be6(B3O10)(BO3)2F", "space_group": "P6_3/m", "property": "refractive index and optical absorption", "method": {"name": "r²SCAN by independent particles, moved to HSE06's gap, without excitons, local fields, phonons or spin–orbit coupling", "program": "dft", "known_error": "In our tests on 54 crystals with direct gaps over 1.2 eV, it missed the refractive index measured below the gap by 3% on average, while Abbe numbers were about a quarter too high, and absorption near the edge was often only half the measured."}, "notes": ["The onsets share the error of HSE06's gap. In our tests on 19 crystals other than halides to which it gave over 6 eV, HSE06 missed the measured gap, mostly an edge of absorption, by 0.65 eV on average, and was usually too narrow.", "The remaining notes are on the crystal's structure and ground state.", "The gap in r²SCAN is typically 20 to 30% too narrow, by our tests."], "structure": {"cell": {"a": 8.964, "c": 7.74}, "sites": [["Ca", "6h", 0.0476, 0.5106, 0.25], ["Be", "12i", 0.1438, 0.8207, 0.5714], ["B", "4f", "1/3", "2/3", 0.5551], ["B", "6h", 0.0883, 0.8914, 0.25], ["O", "2a", 0, 0, 0.25], ["O", "6h", 0.2886, 0.2336, 0.25], ["O", "12i", 0.0645, 0.2666, 0.0999], ["O", "12i", 0.1757, 0.6584, 0.5566], ["F", "2c", "1/3", "2/3", 0.25]], "relaxed_in": "r²SCAN", "starting_structure": "a measured one from the Crystallography Open Database"}, "values": {"refractive_index_at_long_wavelengths": 1.66, "electronic_permittivity": 2.75, "refractive_index_at_589_nm": 1.67, "refractive_index_at_589_nm_by_polarisation": {"across c": 1.68, "along c": 1.65}, "birefringence_at_long_wavelengths": 0.031, "birefringence_at_589_nm": 0.032, "abbe_number": 91, "onset_of_direct_absorption_at_1_per_μm_eV": 8.31, "onset_above_band_gap_eV": 0.58, "onset_of_direct_absorption_at_10_per_μm_eV": 8.83, "direct_absorption_at_589_nm_per_μm": 0, "efficiency_of_an_ideal_solar_cell_0.5_μm_thick_by_direct_absorption_percent": 0.0}, "ground_state": {"method": "r²SCAN", "program": "dft", "energy_above_hull_meV_per_atom": 0, "magnetic_order": "none"}, "notes_on_the_results": {"notes": ["Every transition is moved up by 1.27 eV, which makes the least direct gap 7.74 eV, as in HSE06. That is also its band gap, to within 0.02 eV.", "The transition across r²SCAN's least direct gap, at M, is forbidden or nearly so: its Kane energy 2|p|²/m is under 0.01 eV. The first transition at that point whose mean Kane energy is 1 eV or more lies 1.23 eV higher.", "Direct absorption that is under 1 per μm, but can still matter in a thick piece, begins at the least direct gap of 7.74 eV.", "Some polarisation reaches 1 per μm at 8.30 eV, and at 8.54 eV all of them do, a spread of 0.24 eV. By axis, it is first reached at 8.30 eV across c and 8.40 eV along c. In between, the strongest absorption falls back to 0.73 per μm, at 8.38 eV.", "Up to 15 eV, the mean ε₂, smoothed by 0.1 eV, has a peak of 3.0 at 11.0 eV."]}, "run_times": {"this_property": ["HSE06 single point with band energies (62 atoms, 3×3×3 k-mesh, bands at 4 k-points): 50 s on 16 vCPUs (AMD EPYC).", "r²SCAN single point with independent-particle optics (62 atoms, 4×4×4 k-mesh, 337 bands, k·p interpolation between the k-points): 58 s on 16 vCPUs (AMD EPYC).", "r²SCAN single point with independent-particle optics (62 atoms, 4×4×4 k-mesh, 1 k-point for the optics, 133 empty bands): 28 s on 16 vCPUs (AMD EPYC).", "Together these used 36 vCPU-minutes."]}}